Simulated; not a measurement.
{"formula": "TaNb14Fe", "space_group": "P4/mmm", "property": "magnetic moments under pressure", "method": {"name": "r²SCAN, from cells of slightly less and more volume with the shape and atoms relaxed, at 0 K", "program": "dft", "known_error": "In our tests of r²SCAN on three strongly magnetic metals, the net moment's fall with pressure was within 12% of the measured one in two of them, but three times too small in YFe₂, and in 29 crystals whose d ln m/d ln V was 1 or more, another meta-GGA found no magnetic order in half, and typically differed by a factor of two in the rest."}, "notes": ["The values leave out spin–orbit coupling.", "The remaining notes are on the crystal's structure and ground state.", "r²SCAN puts the magnetic metals Cr, Fe and Co too low in energy beside many of their compounds, so one that has been made can seem unstable, most of all where that element is among its competing phases.", "r²SCAN can give a metal moments that are too large, or that the real one lacks, and can choose the wrong order."], "values": {"log_moment_slope_with_log_volume": 2.42, "hydrostatic_bulk_modulus_GPa": 175}, "structure": {"cell": {"a": 6.559, "c": 6.554}, "sites": [["Ta", "1a", 0, 0, 0], ["Nb", "1b", 0, 0, 0.5], ["Nb", "1d", 0.5, 0.5, 0.5], ["Nb", "2e", 0, 0.5, 0.5], ["Nb", "2f", 0, 0.5, 0], ["Nb", "8r", 0.253, 0.253, 0.2475], ["Fe", "1c", 0.5, 0.5, 0]], "relaxed_in": "r²SCAN", "starting_structure": "a calculated one from the Alexandria database"}, "ground_state": {"method": "r²SCAN", "program": "dft", "energy_above_hull_meV_per_atom": 31, "magnetic_order": "ferromagnetic"}, "notes_on_the_results": {"notes": ["With 2% less and more volume (steps of 0.02 in ln V), and the shape and atoms relaxed, in the same magnetic order, the pressure changes by +3.62 and −3.36 GPa, which is a bulk modulus of 175 GPa. Each 1% of volume changes a by 0.33% and c by 0.33%.", "The integral of the spin density's size, which is 0.27 μB per atom, changes by −4.92% when squeezed and by +4.74% when stretched, so d ln m/d ln V is 2.42. The net moment changes by −0.075 and +0.057 μB per formula unit."]}, "run_times": {"this_property": ["r²SCAN relaxation in a fixed cell, 5 runs (16 atoms, 320 k-points, spin-polarised): from 19 s (1 step) to 54 s (3 steps) on 16 vCPUs, summing to 3.2 min."]}}